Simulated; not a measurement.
{"formula": "Cd3As2", "space_group": "I4_1/acd", "property": "relaxed structure and ground state", "method": {"name": "rVV10", "program": "VASP 6.6.1", "in_general": "The crystal is relaxed with density functional theory in VASP, a plane-wave PAW code, using rVV10, a nonlocal van der Waals functional, with spin. DFT starts from a learned potential's guess (PET-MAD or PET-OMat) where that lies near the starting structure, and from the starting structure too where the guess goes far. A few collinear magnetic orders are tried wherever a moment survives, and the relaxation keeps the starting symmetry unless such an order lowers it. All this is at 0 K, for perfectly ordered crystals, without zero-point energy, spin–orbit coupling or a Hubbard U. VASP gives the energies, forces and stresses, and our own optimiser moves the atoms and the cell, with the stress corrected for the finite cutoff."}, "structure": {"origin_choice": 2, "cell": {"a": 12.932, "c": 26.114}, "sites": [["Cd", "32g", 0.1072, 0.1388, 0.3236], ["Cd", "32g", 0.1178, 0.1025, 0.0624], ["Cd", "32g", 0.1173, 0.1102, 0.6988], ["As", "16d", 0, 0.25, 0.2516], ["As", "16e", 0.2407, 0, 0.25], ["As", "32g", 0.0087, 0.0045, 0.6273]], "relaxed_in": "rVV10", "starting_structure": "a measured one from the Crystallography Open Database", "before_relaxation": {"space_group": "I4_1/acd", "origin_choice": 2, "cell": {"a": 12.633, "c": 25.427}, "sites": [["Cd", "32g", 0.1078, 0.1383, 0.3225], ["Cd", "32g", 0.1188, 0.1061, 0.0625], ["Cd", "32g", 0.1196, 0.1105, 0.6975], ["As", "16d", 0, 0.25, 0.2507], ["As", "16e", 0.2392, 0, 0.25], ["As", "32g", 0.0079, 0.004, 0.6268]]}}, "values": {"volume_Å3_per_atom": 27.29, "density_g_per_cm3": 5.93, "formation_energy_eV_per_atom": -0.064, "band_gap_eV": 0.0, "magnetic_order": "none"}, "measured": ["Measured at 100 K: a = 12.633 Å and c = 25.427 Å (Ali et al., Inorganic Chemistry, 2014; COD 4337945). The relaxed volume is 7.6% larger. In the measured cell, the relaxed fractional coordinates put every atom within 0.05 Å of its measured place."], "notes_on_the_results": {"notes": ["Relaxed Cd₃As₂: space group I4_1/acd, 80 atoms in the primitive cell, 27.29 Å³ per atom, 5.93 g/cm³", "Neighbours: Cd1 has 4 As (2 at 2.71, 1 at 2.74 and 1 at 3.15 Å) [CdAs₄ tetrahedron, uneven bonds, angles 99 to 119°]. Cd2 has 4 As at 2.65 to 3.05 Å and 3 Cd (1 at 3.32, 1 at 3.37 and 1 at 3.45 Å) [CdAs₄ tetrahedron, uneven bonds, angles 98 to 125°]. Cd3 has 4 As (3 at 2.68 to 2.73 and 1 at 3.09 Å) and 2 Cd at 3.37 and 3.45 Å [CdAs₄ tetrahedron, uneven bonds, angles 96 to 119°]. As1 has 6 Cd (2 at 2.73, 2 at 2.74 and 2 at 2.96 Å). As2 has 6 Cd (2 at 2.65, 2 at 2.68 and 2 at 3.15 Å). As3 has 6 Cd (4 at 2.67 to 2.71 and 2 at 3.05 to 3.09 Å).", "Formation energy: −0.064 eV per atom, from hcp Cd (space group P6_3/mmc) and grey As (space group R-3m).", "Magnetism: no moments. No lower state came from starting with parallel spins.", "Band gap (rVV10): none, or under 0.05 eV, as the valence and conduction bands touch or nearly do. The density of states at the Fermi level, averaged over about 0.1 eV, is under 0.02 per eV per atom."]}, "run_times": {"this_calculation": ["The learned potential PET-MAD, first guess at the structure, which DFT may not use (80 atoms): 16 s on 4 vCPUs (AMD EPYC).", "VASP, rVV10 single point, 4 runs (80 atoms): from 37 min (16 k-points, spin-polarised, light settings) to 49 min (3×3×3 k-mesh) on 32 vCPUs (AMD EPYC), summing to 2.8 h.", "The learned potential PET-OMat, finite-difference Hessian to precondition DFT's relaxation (80 atoms): 14 s on 4 vCPUs (Intel Xeon).", "VASP, rVV10 relaxation (80 atoms, 16 k-points, 3 steps): 2.7 h on 32 vCPUs (AMD EPYC).", "VASP, rVV10 single point with band energies (80 atoms, 3×3×3 k-mesh, bands at 34 k-points): 2.9 h on 32 vCPUs (AMD EPYC).", "Together these used 269 vCPU-hours."]}}